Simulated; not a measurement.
{"material": "amorphous SiO₂/largely crystalline HfO₂ with an oxide layer of 50% Dy and 50% Nb", "family": "dipole layers between amorphous silica and largely crystalline hafnia", "design": {"dopant": "Dy", "codopant": "Nb", "share": 50}, "added_cations_1e14_per_cm2": {"Dy": 3.63, "Nb": 3.63}, "method": "Learned potentials made this structure. NEP89 quenched the two films, and PET-MAD relaxed them, and then, with every mass set to 25 u, melted the middle of the stack at 5000 K, held it at 3200 K for 4.5 ps, cooled it to 1400 K in 9 ps and then to 100 K, and relaxed it. r²SCAN in our DFT code at 500 eV (PAW, Γ point, dipole correction) then relaxed it for up to 12 steps, towards 0.12 eV/Å. Atoms tagged 0 stayed where the potentials put them, and those tagged 2 moved as one body. The undoped stacks' and crystalline oxides' values were calculated beforehand in our DFT code, with the same PAW files. A threshold shift is the vacuum step of a blank, which is the same stack with a layer of HfO₂, less this stack's. The learned potential is poor for open 4f shells, so it melted Y in place of Dy, and only the DFT relaxation tells the two apart. There Dy is trivalent, with its 4f electrons held in the core, so their levels are left out of the gap.", "check_against_measurements": "This method missed its check: for six elements, differences between mean shifts were 0.32 V off, where 0.25 was allowed and predicting no change gives 0.44. That supports a large change's direction, and not its size. The other quantities are unchecked. Measured with Dy alone, in other stacks: about −0.25 V from a 1 nm cap, of which an unknown share reached the interface (Van Elshocht et al., Journal of Vacuum Science and Technology B 27, 209, 2009). No measured shift was compared for Nb.", "limits": "There is no silicon channel, gate metal or fixed charge, and the layer was put at the interface by hand. The potentials have no explicit long-range electrostatics. PET-MAD's energies favour large dipoles more than r²SCAN's do, so it probably exaggerates differences between layers. The slab's free faces can set its gap. The melt's height is fixed by an assumed volume for each oxide, which the added thickness mostly repeats.", "note": "This is one small glass. Its step scatters from glass to glass by 0.6 to 1.2 V, depending on the layer, so only the mean of many is a prediction. A state's shares are as our DFT code divides it among the atoms, and another division would give other shares.", "caution": "Some of these results are doubtful; see the notes after them.", "zero_of_the_shifts": "The blank only adds HfO₂ to HfO₂, which should shift nothing, yet its vacuum step lies 0.26 ± 0.05 V from that of the stack with no layer, for an unknown cause. So the zero of these shifts is unsure by about that much, and those from the blank were mostly more negative than the measured ones.", "threshold_shift_of_all_cells_V": {"mean": -0.308, "standard_error": 0.074, "cells": 126, "mean_from_the_stack_with_no_layer": -0.041}, "r2SCAN": {"vacuum_step_hafnia_less_silica_eV": -1.192, "slab_gap_eV": 3.885, "highest_filled_state_shares": {"O": 0.96, "Si": 0.0, "Hf": 0.04, "Dy": 0.0, "Nb": 0.0}, "lowest_empty_state_shares": {"O": 0.3, "Si": 0.0, "Hf": 0.06, "Dy": 0.0, "Nb": 0.64}, "threshold_shift_V": -0.222, "largest_force_left_eV_per_angstrom": 0.087, "dopants": {"Dy": {"effective_coordination_number": 5.8, "oxygen_bond_angstrom": 2.275, "share_of_its_oxygens_on_Si": 0.29, "share_of_its_oxygens_on_Hf": 0.62}, "Nb": {"effective_coordination_number": 4.69, "oxygen_bond_angstrom": 1.929, "share_of_its_oxygens_on_Si": 0.15, "share_of_its_oxygens_on_Hf": 0.6}}, "Si_O_Si_bridges": 44, "oxygens_on_one_Si": 8, "O_O_bonds": 0}, "structure_from_the_learned_potentials": {"cell_angstrom": [10.5, 10.5, 29.0], "elements": "O O O O O Si Si O Si Si Si O Si Si O O O Si O Si Si O O Si Si Si O O O O O Si O O O O O O O O Si O O O Si O O O O O O O O Si O O O Si Si O Si Si Si O Si O Si O O O O O Hf O O O Hf O Hf O O O O O O O Hf O O O Hf Hf O O O O Hf O O O O O O Hf Hf O Hf O Hf O O Hf O O Hf Hf O O Hf O Hf O Hf O Hf O Hf O O Hf O Hf O O Hf O O O O O O O Hf Hf O O O O Dy O O Dy O O O O O O Dy Nb Dy Nb O Nb Nb O O O", "tags": "101011000000111100101101001100010011001110100001010111001011010010110110211222221212112212212221212111111112222111222112211211122212121221211211111111111111111111111111", "positions_angstrom": [[9.373, 7.382, 10.149], [6.463, 9.793, 5.06], [6.123, 0.349, 11.66], [7.145, 3.904, 5.441], [1.233, 6.255, 12.328], [9.319, 0.791, 8.813], [5.062, 9.721, 5.898], [4.737, 3.018, 5.984], [2.286, 0.317, 5.977], [1.471, 7.931, 7.246], [6.609, 5.971, 8.333], [3.157, 4.156, 7.714], [2.543, 5.327, 11.822], [8.526, 6.037, 10.572], [1.145, 8.085, 8.836], [3.254, 2.23, 15.21], [5.326, 6.929, 7.958], [5.747, 4.28, 6.175], [3.875, 6.212, 12.194], [3.699, 2.698, 7.173], [0.015, 8.52, 9.911], [4.6, 2.403, 11.186], [3.79, 0.089, 5.341], [5.775, 1.845, 12.219], [8.681, 3.822, 6.008], [6.807, 9.943, 8.327], [9.856, 9.958, 9.567], [2.636, 8.31, 13.221], [4.597, 8.189, 5.788], [6.177, 4.528, 7.726], [0.676, 4.201, 8.352], [3.871, 1.784, 9.872], [8.748, 3.639, 7.628], [8.982, 10.395, 5.121], [8.386, 5.879, 12.164], [7.009, 6.029, 9.904], [1.889, 9.407, 6.689], [8.011, 6.479, 7.612], [9.769, 2.172, 9.54], [7.684, 0.743, 8.781], [2.153, 4.026, 9.02], [4.516, 2.015, 8.392], [0.252, 3.783, 13.985], [9.978, 0.842, 7.337], [9.97, 1.032, 5.721], [5.452, 10.163, 7.437], [8.366, 7.775, 5.298], [2.562, 3.985, 12.696], [2.732, 6.909, 6.994], [0.846, 8.722, 11.297], [0.962, 0.732, 5.113], [5.166, 7.771, 13.954], [2.42, 2.551, 9.719], [1.19, 7.886, 12.615], [9.45, 2.54, 5.362], [2.49, 1.681, 6.851], [4.66, 8.6, 11.548], [7.912, 9.303, 5.639], [4.091, 7.733, 12.755], [6.279, 9.21, 9.656], [9.066, 6.73, 6.352], [5.247, 9.846, 10.742], [4.341, 6.862, 6.649], [4.889, 5.607, 5.744], [4.876, 2.541, 14.999], [9.337, 5.275, 5.671], [9.73, 3.67, 8.901], [3.974, 0.164, 10.112], [0.046, 7.358, 6.683], [2.427, 5.106, 10.218], [9.281, 4.721, 10.018], [7.828, 9.237, 7.272], [9.43, 9.422, 22.4], [8.686, 5.908, 20.364], [7.63, 6.495, 14.632], [0.043, 0.673, 22.121], [6.761, 7.672, 23.491], [5.61, 2.422, 23.93], [4.171, 2.421, 22.411], [2.802, 9.414, 23.873], [9.238, 9.416, 20.276], [0.358, 5.923, 23.936], [1.383, 9.456, 19.846], [5.611, 5.926, 23.93], [6.305, 4.401, 18.621], [6.652, 2.375, 19.971], [6.762, 4.173, 23.496], [2.801, 5.917, 23.884], [3.954, 5.89, 20.215], [0.043, 4.171, 22.124], [9.427, 2.423, 22.403], [2.453, 7.678, 19.791], [2.765, 0.671, 21.925], [5.29, 4.171, 22.115], [2.802, 2.413, 23.889], [6.264, 7.29, 18.935], [9.429, 5.923, 22.399], [3.91, 2.39, 20.243], [0.358, 2.42, 23.94], [8.375, 3.859, 14.577], [1.336, 5.992, 20.041], [3.453, 0.924, 18.059], [3.886, 9.486, 20.217], [5.115, 2.474, 18.574], [9.79, 9.715, 14.746], [3.802, 7.671, 18.273], [10.369, 9.355, 18.418], [5.292, 7.669, 22.105], [4.173, 5.919, 22.41], [2.768, 7.659, 21.925], [8.049, 2.426, 23.868], [7.963, 7.744, 19.868], [6.894, 2.96, 12.229], [0.847, 2.722, 16.209], [1.51, 7.668, 23.51], [1.508, 4.168, 23.516], [8.018, 4.172, 21.911], [2.327, 5.298, 15.241], [4.929, 5.868, 18.265], [8.018, 0.677, 21.911], [6.759, 0.673, 23.494], [5.619, 6.393, 16.437], [2.397, 0.788, 19.757], [8.049, 9.423, 23.861], [2.486, 4.319, 19.792], [9.243, 4.482, 18.326], [7.71, 0.601, 19.787], [2.766, 4.16, 21.932], [0.359, 9.42, 23.938], [4.175, 9.419, 22.402], [9.18, 7.564, 18.284], [1.51, 0.669, 23.512], [9.178, 2.366, 19.981], [0.046, 7.673, 22.116], [7.909, 4.058, 19.789], [5.61, 9.422, 23.924], [8.05, 5.926, 23.863], [7.976, 9.017, 15.346], [8.02, 7.67, 21.909], [6.066, 0.584, 18.429], [6.673, 9.39, 20.162], [5.288, 0.673, 22.109], [10.494, 2.803, 18.25], [5.24, 9.144, 18.712], [0.45, 0.864, 14.481], [5.298, 1.526, 13.777], [5.778, 9.126, 16.665], [5.625, 2.165, 16.392], [7.166, 0.425, 16.42], [0.332, 9.509, 16.369], [8.484, 0.922, 14.593], [9.693, 5.78, 14.052], [0.769, 0.801, 18.23], [8.944, 2.232, 16.836], [3.806, 4.123, 18.2], [1.37, 2.596, 19.852], [1.207, 4.471, 18.084], [5.002, 4.05, 14.505], [1.883, 0.759, 16.3], [0.051, 6.056, 17.925], [6.714, 4.718, 13.386], [2.074, 3.741, 14.573], [10.481, 8.081, 13.682], [6.404, 7.693, 15.406], [9.55, 2.446, 15.071], [10.28, 6.05, 16.168], [8.584, 10.419, 18.066], [1.152, 7.633, 18.106]]}, "structure_after_r2SCAN": {"cell_angstrom": [10.5, 10.5, 29.0], "elements": "O O O O O Si Si O Si Si Si O Si Si O O O Si O Si Si O O Si Si Si O O O O O Si O O O O O O O O Si O O O Si O O O O O O O O Si O O O Si Si O Si Si Si O Si O Si O O O O O Hf O O O Hf O Hf O O O O O O O Hf O O O Hf Hf O O O O Hf O O O O O O Hf Hf O Hf O Hf O O Hf O O Hf Hf O O Hf O Hf O Hf O Hf O Hf O O Hf O Hf O O Hf O O O O O O O Hf Hf O O O O Dy O O Dy O O O O O O Dy Nb Dy Nb O Nb Nb O O O", "tags": "101011000000111100101101001100010011001110100001010111001011010010110110211222221212112212212221212111111112222111222112211211122212121221211211111111111111111111111111", "positions_angstrom": [[9.344, 7.41, 10.12], [6.463, 9.793, 5.06], [6.028, 0.32, 11.688], [7.145, 3.904, 5.441], [1.134, 6.31, 12.237], [9.297, 0.815, 8.803], [5.062, 9.721, 5.898], [4.737, 3.018, 5.984], [2.286, 0.317, 5.977], [1.471, 7.931, 7.246], [6.609, 5.971, 8.333], [3.157, 4.156, 7.714], [2.437, 5.362, 11.78], [8.515, 6.063, 10.558], [1.133, 8.102, 8.829], [3.051, 2.312, 15.088], [5.326, 6.929, 7.958], [5.747, 4.28, 6.175], [3.774, 6.222, 12.177], [3.699, 2.698, 7.173], [-0.014, 8.544, 9.882], [4.533, 2.385, 11.182], [3.79, 0.089, 5.341], [5.697, 1.834, 12.224], [8.681, 3.822, 6.008], [6.807, 9.943, 8.327], [9.81, 9.97, 9.539], [2.54, 8.342, 13.179], [4.597, 8.189, 5.788], [6.177, 4.528, 7.726], [0.676, 4.201, 8.352], [3.836, 1.778, 9.856], [8.748, 3.639, 7.628], [8.982, 10.395, 5.121], [8.336, 5.929, 12.142], [6.995, 6.027, 9.9], [1.889, 9.407, 6.689], [8.011, 6.479, 7.612], [9.751, 2.188, 9.542], [7.663, 0.768, 8.752], [2.148, 4.029, 9.008], [4.516, 2.015, 8.392], [0.052, 3.839, 13.823], [9.978, 0.842, 7.337], [9.97, 1.032, 5.721], [5.452, 10.163, 7.437], [8.366, 7.775, 5.298], [2.396, 4.002, 12.614], [2.732, 6.909, 6.994], [0.793, 8.792, 11.268], [0.962, 0.732, 5.113], [5.079, 7.855, 13.842], [2.392, 2.549, 9.692], [1.091, 7.925, 12.576], [9.45, 2.54, 5.362], [2.49, 1.681, 6.851], [4.539, 8.57, 11.429], [7.912, 9.303, 5.639], [3.98, 7.76, 12.68], [6.279, 9.226, 9.662], [9.066, 6.73, 6.352], [5.189, 9.838, 10.71], [4.341, 6.862, 6.649], [4.889, 5.607, 5.744], [4.666, 2.633, 14.891], [9.337, 5.275, 5.671], [9.727, 3.685, 8.903], [3.934, 0.159, 10.056], [0.046, 7.358, 6.683], [2.402, 5.136, 10.173], [9.279, 4.748, 10.008], [7.828, 9.237, 7.272], [9.085, 9.555, 22.229], [8.464, 6.044, 20.154], [7.495, 6.553, 14.59], [-0.302, 0.805, 21.95], [6.417, 7.805, 23.32], [5.265, 2.555, 23.76], [3.826, 2.553, 22.24], [2.457, 9.547, 23.702], [8.909, 9.545, 20.107], [0.013, 6.056, 23.766], [1.056, 9.591, 19.722], [5.266, 6.058, 23.76], [5.97, 4.549, 18.519], [6.346, 2.505, 19.814], [6.417, 4.306, 23.326], [2.456, 6.05, 23.714], [3.594, 6.031, 20.037], [-0.301, 4.303, 21.953], [9.082, 2.555, 22.232], [2.145, 7.822, 19.614], [2.42, 0.804, 21.755], [4.946, 4.303, 21.944], [2.457, 2.546, 23.718], [5.917, 7.398, 18.831], [9.084, 6.055, 22.228], [3.59, 2.528, 20.071], [0.014, 2.552, 23.769], [8.206, 3.975, 14.483], [0.988, 6.113, 19.823], [3.171, 0.996, 17.903], [3.562, 9.604, 20.054], [4.831, 2.607, 18.423], [9.57, 9.818, 14.553], [3.486, 7.819, 18.083], [10.056, 9.488, 18.268], [4.947, 7.801, 21.934], [3.828, 6.051, 22.239], [2.423, 7.791, 21.754], [7.704, 2.559, 23.698], [7.634, 7.873, 19.7], [6.813, 2.951, 12.235], [0.629, 2.808, 16.054], [1.165, 7.8, 23.339], [1.164, 4.3, 23.345], [7.673, 4.305, 21.741], [2.042, 5.417, 15.079], [4.609, 6.003, 18.093], [7.673, 0.809, 21.74], [6.414, 0.806, 23.323], [5.399, 6.478, 16.307], [2.087, 0.895, 19.599], [7.704, 9.556, 23.69], [2.178, 4.411, 19.611], [8.898, 4.539, 18.151], [7.395, 0.729, 19.622], [2.421, 4.293, 21.761], [0.014, 9.553, 23.767], [3.83, 9.552, 22.232], [8.824, 7.725, 18.098], [1.166, 0.801, 23.341], [8.861, 2.479, 19.833], [-0.299, 7.806, 21.945], [7.597, 4.181, 19.629], [5.266, 9.555, 23.753], [7.705, 6.059, 23.692], [7.77, 9.134, 15.192], [7.675, 7.803, 21.738], [5.773, 0.715, 18.267], [6.355, 9.519, 19.992], [4.944, 0.805, 21.938], [10.187, 2.889, 18.11], [4.936, 9.288, 18.551], [0.248, 0.95, 14.303], [5.174, 1.537, 13.774], [5.607, 9.21, 16.555], [5.397, 2.325, 16.305], [6.923, 0.546, 16.248], [0.026, 9.655, 16.213], [8.265, 1.014, 14.405], [9.574, 5.861, 14.064], [0.494, 0.91, 18.074], [8.731, 2.285, 16.65], [3.491, 4.243, 18.02], [1.056, 2.694, 19.719], [0.871, 4.54, 17.966], [4.829, 4.11, 14.329], [1.631, 0.843, 16.162], [-0.288, 6.166, 17.955], [6.59, 4.796, 13.273], [1.847, 3.818, 14.481], [10.362, 8.13, 13.613], [6.271, 7.767, 15.316], [9.353, 2.515, 14.893], [10.063, 6.143, 16.18], [8.285, 10.562, 17.907], [0.807, 7.79, 18.0]]}, "notes_on_the_results": {"known_limit": "Where our DFT code holds a lanthanide's 4f shell in the core, it uses pslibrary's PAW files with an added f projector. That projector was set by agreement with VASP, so a repeat in VASP isn't wholly independent. "}, "run_times": ["melt and quench of 2 cells with the learned potential PET-MAD, 64 runs (168 atoms): 1,987 to 5,715 s each on 4 vCPUs (AMD EPYC, Intel Xeon).", "r²SCAN relaxation in our DFT code, 127 runs (168 atoms): 121 to 622 s each on 16 vCPUs (AMD EPYC, Intel Xeon).", "HSE06 single point in our DFT code, 4 runs (168 atoms): 424 to 1,151 s each on 16 vCPUs (AMD EPYC, Intel Xeon)."]}